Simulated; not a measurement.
{"formula": "Rb6MgCl8", "space_group": "Fm-3m", "property": "band gap", "method": {"name": "HSE06, without phonons or spin–orbit coupling, but for the values that name the coupling", "program": "dft"}, "values": {"band_gap_eV": 5.89, "gap_type": "indirect", "valence_top_at": "X", "conduction_bottom_at": "Γ", "least_direct_gap_eV": 5.98, "least_direct_gap_at": "Γ", "band_gap_with_spin_orbit_eV": 5.87}, "structure": {"cell": {"a": 12.837}, "sites": [["Rb", "24d", 0, 0.25, 0.25], ["Mg", "4a", 0, 0, 0], ["Cl", "8c", 0.25, 0.25, 0.25], ["Cl", "24e", 0.1998, 0, 0]], "relaxed_in": "r²SCAN+rVV10", "starting_structure": "a calculated one, made by putting other elements into a structure from the Materials Project or the Crystallography Open Database and relaxing it with the learned potential PET-OMat"}, "ground_state": {"method": "r²SCAN+rVV10", "program": "dft", "energy_above_hull_meV_per_atom": 39, "band_gap_eV": 5.08, "magnetic_order": "none"}, "notes_on_the_results": {"notes": ["The gap with spin–orbit coupling is HSE06's, less the 0.02 eV that the coupling takes from the gap in r²SCAN on this structure."], "on_the_method": {"known_error": "In our tests on ten ionic halides to which it gave 4 to 6 eV, HSE06 was 1.1 to 2.6 eV narrower than the measured band gap."}}, "run_times": {"this_property": ["HSE06 single point with band energies (15 atoms, 2×2×2 k-mesh, bands at 1 k-point): 18 s on 16 vCPUs (Intel Xeon).", "r²SCAN single point, 2 runs (15 atoms): 10 s (16 k-points) and 11 s (4×4×4 k-mesh) on 4 vCPUs (Intel Xeon).", "r²SCAN single point with band energies, 2 runs (15 atoms, 16 k-points): 12 s (bands at 11 k-points) and 18 s (bands at 22 k-points) on 4 vCPUs (Intel Xeon).", "r²SCAN+SOC single point with band energies (15 atoms, 16 k-points, with a search for the band edges over many further k-points): 20 s on 16 vCPUs (Intel Xeon).", "Together these used 14 vCPU-minutes.", "Of these, the runs added for a study of the band edges with spin–orbit coupling (methods run: r²SCAN, r²SCAN+SOC) used 8.7 vCPU-minutes.", "A calculation may also rest on runs that weren't added for it."]}}